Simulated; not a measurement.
{"formula": "MnFe2(PO4)3", "space_group": "C2/c", "property": "orbital make-up of the electronic states", "method": {"name": "r²SCAN+U (U = 1.7 eV on Mn and 2.5 eV on Fe), with Löwdin's projections of the states", "program": "our DFT code", "known_error": "In our tests on eleven compounds of Cr to Ni, VASP's U, which acts on other orbitals than our DFT code's, gave the d states 1 to 9 points more of the valence edge, in one made the lowest empty state another band's, and moved the d states' centre up by up to 0.4 eV and the anion's p down by up to 0.6 in the five where those were compared, while another choice of orbitals often changes a share by 10 to 60% of itself."}, "notes": ["Our DFT code projects the states on free atoms' orbitals, made orthogonal by Löwdin's method, and our own script averages over energy, so counts and shares are approximate.", "A shell's centre is the mean energy of the middle 80% of its filled states, over all its element's atoms, and its marks are the means around their 10% and 90% points. Its count includes its share of the bonds, so a formally empty shell has one too.", "What a shell has below the lowest energy that is counted, as in the 2s bands of N, O and F, is left out, so its count can be short.", "Energies are from the valence-band top, and states are counted down to −12 eV. A shell may have gaps between its marks, so its centre is a mean and needn't be a level. Weight in a distant band can pull a mark far out, and the centre too.", "The U lowers the filled states of the shell that it acts on and raises the empty ones, so these figures depend on its size.", "The shares of the highest filled and the lowest empty state are means over any states that are degenerate with them. Those within 0.3 eV can differ, since a flatter band nearby can outweigh that state.", "The rest of the states lies in shells that aren't named, such as most elements' outer s, or in no orbital, as between the atoms. Most metals' empty p shells aren't projected on, so their neighbours' counts and shares take in part of that weight.", "The remaining notes are on the crystal's structure and ground state.", "In our tests on oxides, the gap in r²SCAN with a U missed measured ones by 0.5 eV on average, and was about as often too wide as too narrow.", "r²SCAN+U can choose the wrong magnetic order, or give one to a crystal that really has none.", "With a U, an order of the d orbitals can distort a crystal far more than it really does."], "caution": "The crystal's structure or ground state is in some doubt; see the notes after the results.", "values": {"filled_shells": {"Mn 3d": {"electrons_per_atom": 4.9, "centre_eV": -3.85, "lower_mark_eV": -6.2, "upper_mark_eV": -1.5}, "Fe 3d": {"electrons_per_atom": 5.6, "centre_eV": -5.78, "lower_mark_eV": -7.8, "upper_mark_eV": -1.9}, "P 3p": {"electrons_per_atom": 1.0, "centre_eV": -5.32, "lower_mark_eV": -7.3, "upper_mark_eV": -2.5}, "O 2p": {"electrons_per_atom": 5.1, "centre_eV": -3.14, "lower_mark_eV": -7.1, "upper_mark_eV": -0.6}}, "shares_within_0.3_eV_of_the_valence_band_top_percent": {"O 2p": 89, "Fe 3d": 6, "Mn 3d": 3, "the rest": 2}, "shares_within_0.3_eV_of_the_conduction_band_bottom_percent": {"Mn 3d": 50, "O 2p": 41, "Fe 3d": 1, "P 3p": 1, "the rest": 7}, "shares_of_the_highest_filled_state_percent": {"O 2p": 83, "Fe 3d": 9, "Mn 3d": 6, "the rest": 2}, "shares_of_the_lowest_empty_state_percent": {"Mn 3d": 52, "O 2p": 39, "P 3p": 1, "Fe 3d": 1, "the rest": 7}, "other_spins_edge_below_the_valence_band_top_eV": 0.17, "other_spins_edge_above_the_conduction_band_bottom_eV": 1.71, "top_and_bottom_have_opposite_spins": false}, "structure": {"cell": {"a": 14.056, "b": 8.585, "c": 8.668, "beta": 124.9}, "sites": [["Mn", "4c", 0.25, 0.25, 0], ["Fe", "8f", 0.1108, 0.2483, 0.1615], ["P", "4e", 0, 0.5459, 0.25], ["P", "8f", 0.1525, 0.092, 0.5342], ["O", "8f", 0.0287, 0.1318, 0.4609], ["O", "8f", 0.0568, 0.4477, 0.1793], ["O", "8f", 0.0965, 0.3467, 0.9091], ["O", "8f", 0.1762, 0.0892, 0.0602], ["O", "8f", 0.1809, 0.1375, 0.3961], ["O", "8f", 0.2299, 0.1651, 0.7311]], "relaxed_in": "r²SCAN+U (U = 1.7 eV on Mn and 2.5 eV on Fe)", "starting_structure": "a calculated one from the Alexandria database"}, "ground_state": {"method": "r²SCAN+U", "program": "our DFT code", "energy_above_hull_meV_per_atom": 50, "magnetic_order": "ferrimagnetic", "kind_of_order_is_decided_in_this_method": false}, "notes_on_the_results": {"notes": ["The remaining notes are on the crystal's structure and ground state.", "The crystal's relaxation began in space group R-3c with 36 atoms in the primitive cell, and didn't keep that symmetry.", "The magnetic order is undecided, since the states that were compared may fill their orbitals differently.", "Against the structure on which the magnetic orders were first compared, the lowest one's relaxation strains the crystal by up to 4.6% and shifts atoms by up to 0.35 Å.", "The electrons with a U may settle in several states, and this is the lowest that a search found in this cell."]}, "run_times": {"this_property": ["Our DFT code, r²SCAN+U single point with density of states (72 atoms, 48 k-points, 245-point k-mesh for the density of states, spin-polarised): 53 min on 16 vCPUs (Intel Xeon)."]}}